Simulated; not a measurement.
{"formula": "BaEuSi", "space_group": "Pnma", "property": "relaxed structure and formation energy", "method": {"name": "r²SCAN", "program": "dft", "known_error": "On alloys and other crystals with few anions or none in our tests, it missed measured formation enthalpies by 0.05 eV per atom and volumes by 1.5% on average. Its competing phases and elements may have used any of our builds. Put on one zero, their energies agreed within 0.13 meV per atom in nine of ten, but about one magnetic run in fifty ended in another state."}, "notes": ["A learned potential took the relaxation's first steps, and DFT finished it. No distortion of lower symmetry was looked for, except any that an order of spins or orbitals brings, so the crystal may be unstable against one.", "The hull is built from a list of measured and predicted phases of these elements, in the same method. Most of those were relaxed by a learned potential and then loosely by DFT, which in a few left the potential's cell as it was.", "Our list of phases has no other structure of this formula, so none was compared.", "r²SCAN puts Eu's filled 4f levels too high, which narrows the gap of a compound of divalent Eu or closes it, and its volume can be 5% too small.", "r²SCAN can choose the wrong magnetic order in a metal."], "caution": "Some of these results are doubtful; see the notes after them.", "structure": {"cell": {"a": 8.562, "b": 5.117, "c": 9.331}, "sites": [["Ba", "4c", 0.025, 0.25, 0.1762], ["Eu", "4c", 0.1422, 0.25, 0.579], ["Si", "4c", 0.2763, 0.25, 0.8939]], "relaxed_in": "r²SCAN", "before_relaxation": {"source": "a calculated one from the Alexandria database", "space_group": "Pnma", "cell": {"a": 8.559, "b": 5.088, "c": 9.411}, "sites": [["Ba", "4c", 0.0278, 0.25, 0.1737], ["Eu", "4c", 0.1402, 0.25, 0.5761], ["Si", "4c", 0.2754, 0.25, 0.8893]]}}, "values": {"formation_energy_eV_per_atom": -0.506, "energy_above_hull_meV_per_atom": 0, "cohesive_energy_eV_per_atom": 3.47, "band_gap_eV": 0.0, "states_at_fermi_level_per_eV_per_atom": 0.09, "unenhanced_sommerfeld_coefficient_mJ_per_K2_per_mol_of_atoms": 0.22, "density_g_per_cm3": 5.16, "volume_Å3_per_atom": 34.07, "magnetic_order": "antiferromagnetic", "kind_of_order_is_decided_in_this_method": true, "net_moment_μB_per_formula_unit": 0.0, "dimensions_of_bonding": 3, "is_polar": false, "nearest_neighbours_Å": {"Eu–Si": 3.14, "Ba–Si": 3.4}, "neighbours": {"Ba": "5 Si (1 at 3.40, 2 at 3.68 and 2 at 3.69 Å), 6 Eu at 3.72 to 4.05 Å and 2 Ba at 4.19 Å", "Eu": "4 Si (1 at 3.14 and 3 at 3.16 Å), 6 Ba at 3.72 to 4.05 Å and 2 Eu at 3.83 Å", "Si": "4 Eu (1 at 3.14 and 3 at 3.16 Å) and 5 Ba (1 at 3.40, 2 at 3.68 and 2 at 3.69 Å)"}, "lowest_mixture_of_other_formulas": [{"formula": "Eu5Si3", "space_group": "I4/mcm", "share_of_atoms": 0.533, "formation_energy_eV_per_atom": -0.587, "structure_is_from": "the Materials Project"}, {"formula": "Ba2Si", "space_group": "Pnma", "share_of_atoms": 0.4, "formation_energy_eV_per_atom": -0.448, "structure_is_from": "the Materials Project"}, {"formula": "Ba", "share_of_atoms": 0.067}], "energy_above_that_mixture_meV_per_atom": -13}, "notes_on_the_results": {"notes": ["The states at the Fermi level are averaged over about 0.1 eV. Its bands overlap so little that this average may be what gives it most of them, so they and the Sommerfeld coefficient are only rough.", "The formation energy is relative to bcc Ba, distorted bcc Eu (antiferromagnetic in r²SCAN) and diamond Si.", "The relaxed crystal is itself among the listed phases, one built by analogy with a form of BaCaSi.", "Any gap is under 0.05 eV, as the valence and conduction bands touch or nearly do. They are at most 0.01 eV apart."]}, "run_times": {"relaxation_and_ground_state": ["The learned potential PET-OMat, first guess at the structure, which DFT may not use (12 atoms): 9 s on 4 vCPUs (AMD EPYC).", "r²SCAN single point (12 atoms, 24 k-points, spin-polarised): 19 s on 4 vCPUs (Intel Xeon).", "r²SCAN single point, 15 runs (spin-polarised): from 18 s (12 atoms, 128 k-points, light settings) to 58 s (24 atoms, 64 k-points, light settings) on 16 vCPUs (Intel Xeon), summing to 8.8 min.", "r²SCAN relaxation (12 atoms, 90 k-points, spin-polarised, 5 steps): 35 s on 16 vCPUs (Intel Xeon).", "r²SCAN single point with band energies, 3 runs (12 atoms, 224 k-points, spin-polarised): from 33 s (bands at 5 k-points) to 77 s (bands at 191 k-points) on 16 vCPUs (Intel Xeon), summing to 2.5 min.", "Together these used 3.2 vCPU-hours."]}}